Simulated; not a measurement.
{"formula": "La12SnSi5", "space_group": "Immm", "property": "Bader charges", "method": {"name": "r²SCAN, with Bader's analysis of the density", "program": "our DFT code", "known_error": "In our tests on over 100 crystals, our DFT code's and VASP's mean charges of an element differed by 0.01 e in the median, and by about 0.3 e at most, in perchlorates, where our DFT code's match a calculation with all the electrons."}, "notes": ["Sites are numbered by element in the order of the structure's list, and are given only where an element's atoms differ by 0.05 e or more.", "A Bader charge is not an oxidation state: in a salt it's usually smaller, and in an alloy it also counts how the atoms share the space.", "Our own script averages the atoms' charges, and gives any maximum of the density on a bond between two like atoms of a non-metal or metalloid to those atoms.", "Electrons between the atoms, as in an electride, count as an atom's unless the density has a maximum there.", "The values leave out spin–orbit coupling."], "caution": "The crystal's structure or ground state is in some doubt; see the notes after the results.", "structure": {"cell": {"a": 9.837, "b": 10.24, "c": 10.957}, "sites": [["La", "8l", 0, 0.1989, 0.2725], ["La", "8m", 0.2914, 0, 0.1816], ["La", "8n", 0.2337, 0.3165, 0], ["Sn", "2a", 0, 0, 0], ["Si", "2c", 0.5, 0.5, 0], ["Si", "4h", 0, 0.382, 0.5], ["Si", "4j", 0.5, 0, 0.3909]], "relaxed_in": "r²SCAN", "starting_structure": "a calculated one from the Alexandria database"}, "values": {"mean_charges_e": {"La": 0.87, "Sn": -2.06, "Si": -1.67}, "charges_of_unlike_sites_e": {"La1": 0.71, "La2": 0.93, "La3": 0.97, "Si1": -2.1, "Si2": -1.55, "Si3": -1.58}, "mean_basin_volumes_Å3": {"La": 29.4, "Sn": 47.7, "Si": 30.2}}, "ground_state": {"method": "r²SCAN", "program": "our DFT code", "energy_above_hull_meV_per_atom": 21, "magnetic_order": "antiferromagnetic", "kind_of_order_is_decided_in_this_method": false}, "notes_on_the_results": {"notes": ["The remaining notes are on the crystal's structure and ground state.", "The magnetic order is undecided, since the lowest states are too close to rank with confidence. Only some starts reach its moments, and DFT often gives such a metal moments that the real one lacks, so this one's may not be real."]}, "run_times": {"this_property": ["Our DFT code, r²SCAN single point with Bader charges, 2 runs (18 atoms, 192 k-points, spin-polarised): 3.0 to 3.3 min each on 16 vCPUs (AMD EPYC)."]}}